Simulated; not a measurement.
{"formula": "Ba3Rh2O7", "space_group": "I4/mmm", "property": "altermagnetism and spin splitting", "method": {"name": "r²SCAN", "program": "dft", "known_error": "Its classing of a given order agreed with a second analysis for all 137 antiferromagnets in our tests, so it is as sure as the calculated order and structure."}, "notes": ["These values belong to the calculated collinear order, which may well not be the real one, and another order would have others.", "The remaining notes are on the crystal's structure and ground state.", "Without a U, r²SCAN can turn an insulating oxide or halide with moments into a metal.", "r²SCAN can give a metal moments that are too large, or that the real one lacks, and can choose the wrong order."], "caution": "The crystal's structure or ground state is in some doubt; see the notes after the results.", "structure": {"cell": {"a": 4.005, "c": 21.423}, "sites": [["Ba", "2a", 0, 0, 0], ["Ba", "4e", 0, 0, 0.1836], ["Rh", "4e", 0, 0, 0.4036], ["O", "2b", 0, 0, 0.5], ["O", "4e", 0, 0, 0.3098], ["O", "8g", 0, 0.5, 0.0959]], "relaxed_in": "r²SCAN", "starting_structure": "a calculated one from the Alexandria database"}, "values": {"is_altermagnet": false, "largest_spin_moment_within_a_sphere_μB": 0.56}, "ground_state": {"method": "r²SCAN", "program": "dft", "energy_above_hull_meV_per_atom": 50, "magnetic_order": "antiferromagnetic", "kind_of_order_is_decided_in_this_method": false}, "notes_on_the_results": {"notes": ["In the calculated order, spins are parallel out to 4.00 Å, and opposed in all of the Rh–Rh pairs at 4.13 Å and in none at 5.66 Å. The real crystal's pattern can be another.", "It isn't an altermagnet, since an inversion takes one spin's atoms to the other's, which makes the two spins' bands the same at every k-point. None of the orders that were searched is one.", "The remaining notes are on the crystal's structure and ground state.", "The magnetic order is undecided, since the lowest states are too close to rank with confidence.", "The ground state leaves out spin–orbit coupling, which is strong on Rh, and can change or remove the moments, and with them the order and any gap."]}}